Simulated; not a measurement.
{"material": "amorphous Si₇₄C₁₃N₁₃ at 2.398 g/cm³", "nominal_atomic_percent": {"C": 13.0, "N": 13.0, "Si": 74.0}, "how_its_cells_were_made": "Learned potentials (NEPs) cooled 6 melts of about 100 atoms (starting temperature 3100 to 3900 K) at 7.3 to 30 K/ps, at the stated density. Of several coolings of each, the amorphous one of lowest energy was annealed by the learned potential PET-MAD. The amorphous ones were 2 from NEP89 and 4 from the NEP fitted to PBEsol. VASP, in r²SCAN+rVV10 without spin, then relaxed each glass's atoms at 0 K. Springs hindered gas molecules from forming while it was hot. The density is an input. So fast a quench leaves far more dangling bonds than a real film has, and the composition may really crystallise or unmix.", "cell": "Number 4 of 6. One cell's values scatter about the glass's.", "atoms_in_the_cell": {"C": 13, "N": 14, "Si": 76}, "structure": {"method": "A learned potential's quench, last relaxed in r²SCAN+rVV10 by our DFT code.", "cubic_cell_side_angstrom": 11.986, "positions_angstrom": {"C": [[9.28, 3.88, 9.33], [8.64, 1.06, 10.98], [6.12, 10.65, 6.82], [8.98, 10.35, 0.42], [11.76, 10.98, 1.51], [9.47, 10.62, 3.41], [7.24, 6.31, 9.33], [4.5, 4.95, 2.53], [11.79, 5.31, 10.82], [7.97, 3.85, 2.07], [7.46, 6.16, 6.11], [7.25, 6.44, 0.74], [7.81, 10.55, 9.39]], "N": [[8.21, 8.44, 7.31], [5.57, 8.5, 8.22], [4.93, 5.63, 7.68], [10.75, 3.68, 2.8], [10.04, 3.32, 0.16], [9.65, 1.15, 1.83], [11.22, 6.38, 3.7], [6.36, 3.42, 8.56], [11.75, 8.81, 7.59], [9.51, 6.42, 10.95], [11.85, 0.88, 3.72], [4.49, 6.71, 10.23], [9.98, 6.39, 8.2], [7.44, 3.88, 11.13]], "Si": [[0.04, 8.73, 10.94], [1.83, 1.09, 8.94], [8.99, 1.29, 7.15], [4.72, 4.08, 8.5], [10.98, 6.8, 11.77], [2.51, 9.74, 2.54], [1.4, 6.34, 8.03], [3.52, 1.89, 3.72], [0.41, 3.74, 2.08], [11.1, 10.32, 7.01], [7.85, 9.53, 11.04], [6.86, 1.75, 8.26], [5.57, 5.79, 6.04], [3.04, 9.92, 9.51], [10.35, 0.33, 10.33], [10.37, 2.94, 8.09], [4.55, 6.78, 2.65], [1.55, 5.8, 10.33], [9.57, 2.93, 1.78], [3.83, 5.07, 10.59], [5.67, 9.53, 0.03], [7.1, 0.29, 10.07], [3.99, 8.28, 10.88], [11.69, 3.65, 11.68], [7.91, 7.96, 5.61], [2.72, 11.79, 10.9], [10.2, 5.47, 9.7], [10.84, 10.57, 11.9], [7.04, 9.53, 8.0], [6.0, 0.54, 6.48], [11.27, 7.14, 7.26], [2.91, 10.82, 6.18], [2.4, 7.46, 1.96], [3.9, 9.59, 4.46], [10.43, 7.29, 2.09], [4.82, 4.0, 4.08], [4.12, 7.26, 4.9], [7.46, 4.42, 9.47], [8.89, 2.93, 10.94], [10.69, 0.02, 2.68], [1.0, 5.93, 3.18], [8.93, 9.31, 2.03], [7.75, 11.31, 3.9], [6.89, 4.52, 0.64], [1.95, 7.7, 11.75], [6.69, 0.42, 2.04], [11.56, 3.6, 6.08], [6.46, 7.93, 1.68], [11.56, 1.26, 5.45], [5.5, 6.86, 8.83], [0.15, 9.47, 2.72], [8.57, 0.28, 0.69], [10.73, 9.8, 4.63], [10.42, 7.52, 5.03], [1.72, 4.38, 6.68], [7.94, 7.06, 11.02], [10.48, 4.72, 4.2], [6.29, 9.84, 5.06], [3.83, 0.98, 5.87], [3.09, 2.61, 7.53], [8.31, 6.75, 7.82], [7.15, 3.35, 3.78], [7.74, 1.35, 5.08], [11.87, 2.08, 9.79], [8.16, 5.27, 4.6], [4.63, 4.06, 0.9], [1.58, 11.62, 1.26], [5.11, 11.9, 11.7], [4.76, 1.61, 1.63], [2.57, 5.5, 4.83], [1.07, 8.66, 8.76], [0.9, 11.85, 6.98], [9.42, 11.27, 8.43], [8.41, 5.85, 2.24], [1.29, 1.56, 2.83], [4.54, 9.91, 7.7]]}}, "density": {"method": "It's an input.", "g_per_cm3": 2.4}, "pressure": {"method": "The static pressure at that density, in r²SCAN+rVV10 by our DFT code.", "known_error": "It was within 1.5 GPa of VASP's in 19 films. It depends on the quench, and isn't a prediction of a deposited film's stress.", "gpa": -5.1}, "thermal_conductivity": {"method": "Calculated by the harmonic theory of Allen and Feldman, in r²SCAN+rVV10 without spin, by our plane-wave PAW DFT code. That relaxed the cell's atoms again at its volume, to 0.003 eV/Å, and found its force constants by perturbation theory, at 500 eV and the k-point (¼, ¼, ¼). They were interpolated to 4×4×4 wavevectors. The long-ranged forces of the Born charges are left out in this cell, where the filled and empty levels at that k-point, which may be a defect's, lie within 0.5 eV, and the levels there are smeared by 0.05 eV. A mode's diffusivity sums its couplings to the others by the heat flux, and we gave that sum's delta function a Gaussian's standard deviation of 1.2 meV, which is four spacings of the lower half of the modes. The modes have Bose–Einstein statistics, and the structure is frozen at every temperature. Anharmonicity, the long free paths of sound waves, any electrons' heat and a film's interfaces are left out.", "known_error": "It failed its check, and can read far too low. For 17 films of silicon nitride, silicon and carbon at room temperature, it gave a median 0.7 of the measured value, and 0.4 to 1.0 for eight in ten. It told them apart no better than one constant does. Hydrogenated silicon came out at a third of the measured value, and a bulk diamond-like carbon at under a tenth. Three carbon films read 0.8 to 1.5 at room temperature, and 0.4 to 0.9 at 100 K.", "cautions": ["Some of these results are doubtful; see the notes after them."], "at_300_k_w_per_m_k": 0.777, "along_x_y_and_z_at_300_k_w_per_m_k": [0.728, 0.797, 0.806], "by_temperature_w_per_m_k": {"100 K": 0.413, "150 K": 0.578, "200 K": 0.678, "250 K": 0.738, "300 K": 0.777, "400 K": 0.821, "500 K": 0.844, "600 K": 0.857}, "notes_on_the_results": {"cautions": ["In this cell, halving or doubling the Gaussian changes the value at 100 K by 11%."]}}, "run_times": ["r²SCAN+rVV10 relaxation, perturbation theory and Allen–Feldman sums in our DFT code (103 atoms): 664 s on 16 vCPUs (AMD EPYC)."]}